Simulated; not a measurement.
{"formula": "Rb2ZrF6", "space_group": "P-3m1", "property": "Seebeck coefficient against doping and temperature", "of": {"carriers": "holes"}, "method": {"name": "Boltzmann equation at a constant relaxation time, on HSE06's bands with spin–orbit coupling, as our own script fitted them to its levels and r²SCAN's", "program": "The DFT code and BoltzTraP2 26.3.1", "known_error": "In our only tests with gaps over 1 eV in r²SCAN, on three oxides and TiCoSb, whose gaps reach 2.2 eV, it fell short of all 14 measured coefficients, typically by a third."}, "notes": ["BoltzTraP2 interpolated the bands from 40 k-points that symmetry leaves distinct, and misses further points near the edges by about 2 meV.", "Each mass is that of one parabolic band with as many holes and the same conductivity or Seebeck coefficient.", "The values without an axis are for grains of all orientations side by side.", "While one sign of carrier conducts, the coefficient depends on how the relaxation time changes with energy, and not on its length. The second set of values has scattering in proportion to the density of states, which in doped crystals missed measurements by more, nearly always falling short, and sometimes had the wrong sign.", "Doping only moves the Fermi level in the static crystal's bands, which is crude at 10²¹ per cm³. Phonon drag and polarons are left out, and whether the crystal can be so doped or so heated isn't calculated.", "The remaining notes are on the crystal's structure and ground state.", "The gap of a halide in r²SCAN is typically 25 to 35% too narrow, by our tests."], "caution": "Some of these results are doubtful; see the notes after them.", "values": {"net_doping_per_cm3": [1e+18, 1e+19, 1e+20, 1e+21], "seebeck_coefficient_microvolt_per_K": {"300 K": [857, 658, 460, 262], "600 K": [914, 716, 518, 320], "900 K": [950, 752, 553, 355]}, "seebeck_coefficient_with_scattering_by_density_of_states_microvolt_per_K": {"300 K": [844, 646, 448, 253], "600 K": [922, 724, 526, 329], "900 K": [965, 767, 569, 371]}, "seebeck_coefficient_by_axis_microvolt_per_K": {"a": {"300 K": [881, 683, 484, 286], "600 K": [916, 718, 519, 320], "900 K": [934, 736, 538, 338]}, "c": {"300 K": [834, 636, 437, 238], "600 K": [913, 715, 517, 320], "900 K": [967, 768, 570, 373]}}, "conductivity_over_relaxation_time_1e18_per_ohm_m_s": {"300 K": [0.0019, 0.019, 0.19, 1.8], "600 K": [0.0013, 0.013, 0.13, 1.3], "900 K": [0.0011, 0.011, 0.11, 1.0]}, "conductivity_over_relaxation_time_by_axis_1e18_per_ohm_m_s": {"a": {"300 K": [0.0014, 0.014, 0.14, 1.4], "600 K": [0.0011, 0.011, 0.11, 1.0], "900 K": [0.00083, 0.0083, 0.083, 0.82]}, "c": {"300 K": [0.003, 0.03, 0.3, 2.8], "600 K": [0.0018, 0.018, 0.18, 1.7], "900 K": [0.0015, 0.015, 0.15, 1.5]}}, "fermi_level_below_the_valence_band_top_eV": {"300 K": [-0.21, -0.15, -0.09, -0.03], "600 K": [-0.47, -0.35, -0.23, -0.11], "900 K": [-0.74, -0.56, -0.38, -0.2]}, "conductivity_mass_in_electron_masses": {"300 K": [15, 15, 15, 15], "600 K": [22, 22, 22, 22], "900 K": [27, 27, 27, 27]}, "seebeck_mass_in_electron_masses": {"300 K": [17, 17, 17, 16], "600 K": [13, 13, 13, 13], "900 K": [11, 11, 11, 11]}, "highest_power_factor_over_relaxation_time_1e10_W_per_m_K2_s": {"300 K": 13, "600 K": 13, "900 K": 13}, "doping_at_that_power_factor_per_cm3": {"300 K": 1e+21, "600 K": 1e+21, "900 K": 1e+21}, "seebeck_coefficient_at_that_power_factor_microvolt_per_K": {"300 K": 262, "600 K": 320, "900 K": 355}, "gap_of_these_bands_eV": 9.12}, "structure": {"cell": {"a": 6.124, "c": 4.766}, "sites": [["Rb", "2d", "1/3", "2/3", 0.3019], ["Zr", "1a", 0, 0, 0], ["F", "6i", 0.1592, 0.8408, 0.7691]], "relaxed_in": "r²SCAN", "starting_structure": "a measured one from the Crystallography Open Database"}, "ground_state": {"method": "r²SCAN", "program": "dft", "energy_above_hull_meV_per_atom": 0, "magnetic_order": "none"}, "notes_on_the_results": {"notes": ["The holes are so heavy that they may hop rather than move in bands, which the calculation assumes.", "The bands are r²SCAN's, corrected by a fit to HSE06's own levels at 53 k-points. Near the edges the fit misses a point that is left out of it by about 1 meV, on average.", "The bands have a gap of 9.12 eV, against a gap of 7.60 eV in r²SCAN with spin–orbit coupling.", "Within 0.3 eV of their top, the valence bands have maxima at a point near k = (0, 0.24, 0.32) (2 valleys), at Γ (one valley), at a point near k = (0, 0, 0.3) (2 valleys, 0.03 eV lower), at a point near k = (0, 0, 0.18) (2 valleys, 0.07 eV lower) and further off at other points. Here k is in the reciprocal axes of the conventional cell. Valleys with a barrier of under 15 meV between them count as one.", "The highest power factor is sought among the dopings of 10¹⁷ to 10²¹ per cm³ that give the coefficient the carriers' own sign, and leave the Fermi level within 0.5 eV of the gap. At 300, 600 and 900 K it is still rising at one of those limits."]}, "run_times": {"this_property": ["r²SCAN+SOC single point with band energies, 2 runs (9 atoms, 80 k-points): 10 s (bands at 37 k-points) and 14 s (bands at 48 k-points) on 16 vCPUs (AMD EPYC).", "r²SCAN+SOC single point with band energies, 2 runs (9 atoms, 80 k-points): 11 s (bands at 4 k-points) and 13 s (bands at 10 k-points) on 4 vCPUs (AMD EPYC).", "Gaussian-process model of a hybrid's correction to the bands, 3 runs: 1 to 2 s each on 4 vCPUs (AMD EPYC), summing to 5 s.", "HSE06+SOC single point with band energies, 2 runs (9 atoms, 36 k-points, light settings): 64 s (bands at 19 k-points) and 85 s (bands at 24 k-points) on 16 vCPUs (AMD EPYC).", "BoltzTraP2, band interpolation and Boltzmann transport (9 atoms, 16 bands, 40 irreducible k-points): 8 s on 4 vCPUs (AMD EPYC).", "BoltzTraP2, band interpolation and search for valleys (9 atoms, 16 bands, 40 irreducible k-points): 3 s on 4 vCPUs (AMD EPYC).", "Together these used 49 vCPU-minutes."]}}